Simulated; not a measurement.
{"formula": "Y2PdTe", "space_group": "R3m", "property": "electric field gradients and quadrupole couplings", "method": {"name": "r²SCAN+rVV10", "program": "our DFT code", "known_error": "In our tests on 74 crystals, 83 quadrupole couplings of various elements lay typically 10% from the measured ones, and within 25% four times in five, though small ones can be far off."}, "notes": ["The gradients are for atoms at rest. Vzz is the tensor's principal value of largest size. A coupling is the size of eQVzz/h, for the isotope's tabulated quadrupole moment Q (Stone, IAEA, INDC(NDS)-0833, 2021). A site's number counts its element's sites in the structure's order.", "Spin–orbit coupling is left out, which can move the gradients at and beside Te. In our tests it moved some heavy elements' by next to nothing, and Bi's in Bi₂Se₃ by over half.", "The gradient at Pd is what is left of large parts that cancel. In our repeats of gradients over 0.3 × 10²¹ V/m² that passed our other checks, our DFT code's and VASP's sizes differed by over a quarter at 3 of 36 sites of Pd and 12 of 55 of Pt."], "caution": "Some of these results are doubtful; see the notes after them.", "structure": {"cell": {"a": 4.166, "c": 21.565}, "sites": [["Y", "3a", 0, 0, 0], ["Y", "3a", 0, 0, 0.1933], ["Pd", "3a", 0, 0, 0.5955], ["Te", "3a", 0, 0, 0.4298]], "relaxed_in": "r²SCAN+rVV10", "starting_structure": "a calculated one from the Alexandria database"}, "values": {"sites": {"Y1": {"Vzz_1e21_V_per_m2": -3.27, "asymmetry": 0.0}, "Y2": {"Vzz_1e21_V_per_m2": -3.52, "asymmetry": 0.0}, "Pd": {"Vzz_1e21_V_per_m2": 3.78, "asymmetry": 0.0, "Vzz_axis": "along c", "isotope": "105Pd", "quadrupole_coupling_size_MHz": 60.4, "highest_NQR_line_MHz": 18.1}, "Te": {"Vzz_1e21_V_per_m2": 8.94, "asymmetry": 0.0}}}, "ground_state": {"method": "r²SCAN+rVV10", "program": "our DFT code", "energy_above_hull_meV_per_atom": 73, "magnetic_order": "none"}, "notes_on_the_results": {"notes": ["By Löwdin's projections, Pd's d orbitals hold 9.31 electrons, and dxy + dx²−y² − (dxz + dyz)/2 − dz² is −0.04, with z along the axis of Vzz. These counts move charge from anions to cations, so they compare only between sites with like neighbours, and to about 0.03 electron. A positive imbalance makes Vzz more positive, but uneven p orbitals, which aren't counted, often outweigh it.", "At Y1, Y2 and Te, a coarser mesh of k-points may change the gradient by up to a quarter, or by 0.04 × 10²¹ V/m² where it is small."]}, "run_times": {"this_property": ["Our DFT code, r²SCAN+rVV10 single point with electric field gradients, 2 runs (4 atoms): 18 s (4,000 k-points) and 41 s (10,800 k-points) on 16 vCPUs (Intel Xeon).", "Our DFT code, r²SCAN+rVV10 single point (4 atoms, 2,048 k-points): 83 s on 4 vCPUs (Intel Xeon).", "Together these used 21 vCPU-minutes."]}}